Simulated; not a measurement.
{"formula": "NdMoO4Br", "space_group": "P-1", "property": "point defect", "of": {"defect": "Br vacancy", "site": ["Br", "2i", 0.2449, 0.0338, 0.4827]}, "method": {"name": "r²SCAN supercell at one k-point, searched from several starting structures in PBEsol, corrected for its size, and set against HSE06's band edges", "program": "VASP 6.6.1, with our DFT code for the band edges and the permittivity, and pydefect 0.10.1 for the correction", "known_error": "Seven anion vacancies' levels were 0.6 eV from measured ones on average; formation energies were 0.5 eV off for Schottky and Frenkel pairs, nearly all in halides, and a like calculation of neutral oxygen vacancies was 0.8 eV off."}, "notes": ["Aligned by the mean electrostatic potential, HSE06's valence-band top lies 0.41 eV below r²SCAN's, and its conduction-band bottom 0.33 eV above r²SCAN's, whose gap is 2.32 eV with the supercell's settings. The 4f electrons of Nd are held in the core, so any band edge, level or trapping that they would bring is left out. Unless it is said below, a deep level stays put while those edges move, so its depth changes by that edge's shift.", "The competing phases have Nd only as trivalent, so a real phase with another valence could raise the defect's least cost.", "In such a compound of Mo, HSE06's gap may be too wide as well as too narrow, and the levels' depths err with it. The edges' error also passes into the formation energies of charged states, and of those with a shallow or localised carrier.", "The remaining notes are on the crystal's structure and ground state.", "Nd is calculated as trivalent, with its 4f electrons held in the core, so their moment and levels are left out. Its PAW file is pslibrary's, regenerated with an added f projector that was set by agreement with VASP.", "The gap in r²SCAN is usually too narrow, but the 4f levels that are left out, above all Pr's and Tb's, can really lie inside a wide gap, and make the real one narrower still."], "caution": "Some of these results are doubtful; see the notes after them.", "structure": {"cell": {"a": 6.975, "b": 7.435, "c": 11.295, "alpha": 106.49, "beta": 106.85, "gamma": 92.25}, "sites": [["Nd", "2i", 0.1032, 0.3577, 0.2319], ["Nd", "2i", 0.1428, 0.1256, 0.731], ["Mo", "2i", 0.2343, 0.8191, 0.1341], ["Mo", "2i", 0.2745, 0.5895, 0.6314], ["O", "2i", 0.109, 0.021, 0.1794], ["O", "2i", 0.1246, 0.6628, 0.1994], ["O", "2i", 0.1635, 0.7932, 0.6972], ["O", "2i", 0.1761, 0.7326, 0.9652], ["O", "2i", 0.1815, 0.509, 0.4612], ["O", "2i", 0.19, 0.4295, 0.7025], ["O", "2i", 0.4629, 0.3683, 0.3218], ["O", "2i", 0.4957, 0.8685, 0.2066], ["Br", "2i", 0.2449, 0.0338, 0.4827], ["Br", "2i", 0.3056, 0.288, 0.0196]], "relaxed_in": "r²SCAN", "starting_structure": "a calculated one from the Materials Project"}, "values": {"host_band_gap_eV": 3.06, "stable_charges": [1, 0], "further_charges_may_be_stable": true, "transition_levels": [{"charges": "+1/0", "above_valence_band_eV": 1.95, "below_conduction_band_eV": 1.12, "kind": "electron localised at the defect"}], "formation_energy_with_fermi_level_at_valence_band_top_eV": {"+1": -1.31, "0": 0.64}, "formation_energy_with_fermi_level_in_mid_gap_eV": 0.23, "growth_for_these_energies": {"favours_the_defect": "most", "chemical_potentials_from_elements_at_0_K_eV": {"Br": -1.1}, "in_equilibrium_with": ["solid Nd₂Mo₃O₁₂ from the Materials Project", "solid MoO₂ from the Materials Project", "solid NdOBr from the Materials Project"]}, "opposite_growth": {"chemical_potentials_from_elements_at_0_K_eV": {"Br": -1.08}, "in_equilibrium_with": ["Br₂ gas at 1000 K and 1 bar"], "adds_to_formation_energy_eV": 0.02}, "unpaired_electrons": {"+1": 0, "0": 1}, "capture_of_a_carrier": {"charge_before": 0, "captures": "hole", "zero_phonon_line_eV": 1.95, "relaxation_energy_eV": 1.11, "mean_phonon_energy_meV": 74, "huang_rhys_factor": 15.0, "classical_barrier_to_nonradiative_capture_eV": 0.16, "emission_peak_if_radiative_eV": 0.84, "emission_width_at_300_K_eV": 0.71}}, "ground_state": {"method": "r²SCAN", "program": "our DFT code", "energy_above_hull_meV_per_atom": 0, "magnetic_order_without_4f_moments": "none"}, "notes_on_the_results": {"notes": ["Charges from +1 to −1 were calculated, in a supercell of 56 atoms whose images lie 10.0 Å apart. There, at one mean-value k-point, away from Γ, VASP relaxed six defect structures with PBEsol, and then, with r²SCAN, the best at each charge that the defect held. A relaxation stops, often at its first step in the second functional, once it is predicted to gain under 4 meV more in the first or 8 meV in the second, and that gain is counted. One that runs out of steps may have up to 50 meV left. The size correction (after Kumagai and Oba) uses a static permittivity of 8.5 to 10.4 by axis. Of two sites it is on the one that is lowest at a charge of +1, by 0.13 eV in PBEsol. Its other charges were started only there, and on another site its levels may differ.", "At the level (+1/0) the electron is localised on a single Mo (one with 4 O neighbours). Its energy is taken from the orbital that it fills, in the distorted cell with that orbital empty, since r²SCAN would spread it out, and moves with the conduction-band bottom from r²SCAN to HSE06. It isn't known whether the defect can turn negative, since no starting structure put a second electron into the first one's distortion.", "At a charge of +1, its 2 nearest Nd (at first 2.99 Å away) move about 0.25 Å outwards, its 6 nearest O (at first 3.25 to 3.55 Å away) move about 0.05 Å inwards, and its 2 nearest Br (at first 3.54 to 3.58 Å away) move by 0.2 to 0.5 Å inwards. At a charge of 0 the defect has the localised electron. 71% of its orbital is on one Mo, with 16% in all on two O nearby. The Mo's 4 bonds to O, of 1.74 to 1.80 Å, lengthen by between 0.02 and 0.10 Å.", "At a charge of 0 the defect can capture a hole from the valence-band top, which frees 1.95 eV. The atoms then move, by 3.1 amu^½ Å in mass-weighted distance, and give 1.11 eV to phonons, so the emission peaks at 0.84 eV. Of that relaxation, 0.32 eV is the correction for the cell's size, mostly for the ions' polarisation beyond it. The motion and its forces are only those within the cell. By the forces that set off that motion, the phonons' mean energy is 74 meV, and so the Huang–Rhys factor is 15. That makes the band 0.67 eV wide at half its height in the cold, and 0.71 eV at 300 K. The two states' parabolas cross 0.16 eV up, which is the classical barrier to capture without light. Any error in HSE06's gap passes into these energies. Stiff modes rule the phonons' mean energy, so the Huang–Rhys factor is a lower bound. The hole is taken from its band's edge, though by this method it first traps itself in this crystal, by 0.77 eV, which would lower the zero-phonon line by as much. In our tests in GaN, this method's emission peaks were 0.15 to 0.9 eV too low.", "By this method an electron also traps itself in the perfect crystal, by 0.67 eV, so no more than the rest of its depth binds it to the defect.", "Br₂ and O₂ are taken as no richer than at 1000 K and 1 bar, and all else is at 0 K. With the Fermi level less than 1.31 eV above the valence-band top its energy is below zero, so it would form until it had pushed the Fermi level back.", "Another form of this crystal is 2 meV per atom lower, so this one may be unstable to a distortion that this supercell can't hold."]}, "run_times": {"this_property": ["Our DFT code, r²SCAN single point (28 atoms, 24 k-points): 8 s on 16 vCPUs (AMD EPYC).", "Our DFT code, HSE06 single point with band energies (28 atoms, 24 k-points, bands at 3 k-points): 5.3 min on 32 vCPUs (Intel Xeon).", "Our DFT code, r²SCAN single point with band energies (28 atoms, 48 k-points, bands at 4 k-points): 14 s on 16 vCPUs (AMD EPYC).", "Our DFT code, r²SCAN DFPT Γ-point phonons, permittivity and Born charges with their ground state (28 atoms, 36 k-points, 144-point k-mesh for the field's response in a reduced basis): 98 min on 16 vCPUs (AMD EPYC).", "pydefect, finite-size charge corrections, 13 runs: 2 to 4 s each on 4 vCPUs, summing to 30 s.", "Its runs, timed or not, include those on the perfect crystal, and any on an element, but not those behind its hull of competing phases."]}}